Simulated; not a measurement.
{"formula": "BaMo2TeO9", "space_group": "P2_1", "property": "Seebeck coefficient against doping and temperature", "of": {"carriers": "electrons"}, "method": {"name": "Boltzmann equation at a constant relaxation time, on r²SCAN's bands with spin–orbit coupling", "program": "The DFT code and BoltzTraP2 26.3.1", "known_error": "In our only tests with gaps over 1 eV in r²SCAN, on three oxides and TiCoSb, whose gaps reach 2.2 eV, it fell short of all 14 measured coefficients, typically by a third. Our checks add no k-points between the lines that a note describes, so a value can occasionally be off by several times what they show, above all where many bands cross near an edge, as in a supercell."}, "notes": ["Each mass is that of one parabolic band with as many electrons and the same conductivity or Seebeck coefficient.", "The values without an axis are for grains of all orientations side by side. In so low a symmetry the axes are the conductivity's principal ones, which are found anew at each doping and temperature.", "While one sign of carrier conducts, the coefficient depends on how the relaxation time changes with energy, and not on its length. The second set of values has scattering in proportion to the density of states, which in doped crystals missed measurements by more, nearly always falling short, and sometimes had the wrong sign.", "Doping only moves the Fermi level in the static crystal's bands, which is crude at 10²¹ per cm³. Phonon drag and polarons are left out, and whether the crystal can be so doped or so heated isn't calculated.", "The remaining notes are on the crystal's structure and ground state.", "In a wide-gap oxide of Ti, V, Nb, Ta, Mo or W, the gap in r²SCAN is typically 0 to 15% below the measured edge of absorption, by our tests."], "caution": "Some of these results are doubtful; see the notes after them.", "values": {"net_doping_per_cm3": [1e+18, 1e+19, 1e+20, 1e+21], "seebeck_coefficient_microvolt_per_K": {"300 K": [-778, -580, -382, -190], "600 K": [-811, -612, -414, -211], "900 K": [-819, -621, -422, -218]}, "seebeck_coefficient_with_scattering_by_density_of_states_microvolt_per_K": {"300 K": [-716, -518, -324, -163], "600 K": [-810, -612, -414, -220], "900 K": [-829, -630, -432, -231]}, "seebeck_coefficient_by_axis_microvolt_per_K": {"best conducting": {"300 K": [-768, -570, -373, -182], "600 K": [-804, -606, -407, -205], "900 K": [-814, -615, -416, -226]}, "second": {"300 K": [-799, -601, -403, -209], "600 K": [-824, -625, -426, -223], "900 K": [-827, -629, -430, -213]}, "third": {"300 K": [-752, -553, -356, -160], "600 K": [-785, -587, -388, -185], "900 K": [-806, -608, -409, -207]}}, "conductivity_over_relaxation_time_1e18_per_ohm_m_s": {"300 K": [0.0032, 0.032, 0.32, 3.0], "600 K": [0.0024, 0.024, 0.24, 2.2], "900 K": [0.0018, 0.018, 0.18, 1.7]}, "conductivity_over_relaxation_time_by_axis_1e18_per_ohm_m_s": {"best conducting": {"300 K": [0.0049, 0.049, 0.48, 4.4], "600 K": [0.0034, 0.034, 0.34, 3.2], "900 K": [0.0026, 0.026, 0.25, 2.4]}, "second": {"300 K": [0.0036, 0.036, 0.36, 3.6], "600 K": [0.0031, 0.031, 0.31, 3.0], "900 K": [0.0025, 0.025, 0.25, 2.4]}, "third": {"300 K": [0.0011, 0.011, 0.11, 0.98], "600 K": [0.00066, 0.0066, 0.066, 0.59], "900 K": [0.00047, 0.0047, 0.047, 0.43]}}, "fermi_level_above_the_conduction_band_bottom_eV": {"300 K": [-0.17, -0.11, -0.05, 0.02], "600 K": [-0.39, -0.27, -0.15, -0.03], "900 K": [-0.63, -0.45, -0.27, -0.08]}, "conductivity_mass_in_electron_masses": {"300 K": [8.8, 8.8, 8.8, 9.4], "600 K": [12, 12, 12, 13], "900 K": [15, 15, 15, 16]}, "seebeck_mass_in_electron_masses": {"300 K": [9.1, 9.1, 9.1, 8.8], "600 K": [5.8, 5.8, 5.8, 5.3], "900 K": [4.2, 4.1, 4.1, 3.8]}, "highest_power_factor_over_relaxation_time_1e10_W_per_m_K2_s": {"300 K": 11, "600 K": 10, "900 K": 8.3}, "doping_at_that_power_factor_per_cm3": {"300 K": 1e+21, "600 K": 1e+21, "900 K": 1e+21}, "seebeck_coefficient_at_that_power_factor_microvolt_per_K": {"300 K": -190, "600 K": -211, "900 K": -218}, "gap_of_these_bands_eV": 3.12}, "structure": {"cell": {"a": 5.566, "b": 7.488, "c": 8.852, "beta": 90.74}, "sites": [["Ba", "2a", 0.2221, 0, 0.4333], ["Mo", "2a", 0.2759, 0.5273, 0.2719], ["Mo", "2a", 0.2893, 0.7065, 0.8254], ["Te", "2a", 0.1168, 0.2682, 0.9227], ["O", "2a", 0.0029, 0.1492, 0.6947], ["O", "2a", 0.0393, 0.4864, 0.8312], ["O", "2a", 0.0484, 0.3492, 0.1289], ["O", "2a", 0.2103, 0.6868, 0.0578], ["O", "2a", 0.211, 0.7237, 0.6343], ["O", "2a", 0.2737, 0.3727, 0.4183], ["O", "2a", 0.4716, 0.9081, 0.8566], ["O", "2a", 0.4844, 0.0495, 0.171], ["O", "2a", 0.4823, 0.6845, 0.3363]], "relaxed_in": "r²SCAN", "starting_structure": "a measured one from the Crystallography Open Database"}, "ground_state": {"method": "r²SCAN", "program": "dft", "energy_above_hull_meV_per_atom": 4, "magnetic_order": "none"}, "notes_on_the_results": {"notes": ["The electrons are so heavy that they may hop rather than move in bands, which the calculation assumes.", "The bands have a gap of 3.12 eV, against a gap of 3.14 eV without spin–orbit coupling.", "Within 0.3 eV of their bottom, the conduction bands have minima at Γ (one valley), at the zone-boundary point k = (0.5, 0.5, −0.5) (one valley, shared by 3 bands of one spin, 0.04 eV higher), at the zone-boundary point k = (0, 0, 0.5) (one valley, 0.05 eV higher) and at the zone-boundary point k = (0.5, 0, 0) (one valley, in one spin–orbit branch, 0.30 eV higher). Here k is in the reciprocal axes of the conventional cell. Valleys with a barrier of under 15 meV between them count as one. Where the coupling parts the spins, a valley that is named for a point may lie beside it. Where two bands cross, the interpolation can make the crossing look like a valley.", "The sums count the calculated bands' states within 1.2 eV of the band edges, with BoltzTraP2's limit on the Fermi function's argument (fd._FD_XMAX) set to 60. For the second set, our script finds the mean squared velocity at each energy in bins of 0.005 meV, on up to eight randomly shifted k-meshes.", "BoltzTraP2 interpolated the bands from 627 k-points that symmetry leaves distinct, and misses further points near the edges by about 1 meV. The crystal's lattice planes lie up to 8.9 Å apart, so each k-point near a band edge was put on a line of 16 across the zone, at right angles to those planes. As a check, the sums were repeated with lines of half as many, and with a Fourier series that is smoother from one line to the next, each time with other random shifts. That changes the given tables of Seebeck coefficients and conductivities by 2% or less, with a coefficient's size taken as at least 86 μV/K and at most 500.", "The highest power factor is sought among the dopings of 10¹⁷ to 10²¹ per cm³ that give the coefficient the carriers' own sign, and leave the Fermi level within 0.5 eV of the gap. At 300, 600 and 900 K it is still rising at one of those limits."]}, "run_times": {"this_property": ["r²SCAN+SOC single point with band energies, 2 runs (26 atoms, 24 k-points): 40 s (bands at 38 k-points) and 1.7 min (bands at 95 k-points) on 16 vCPUs (AMD EPYC).", "r²SCAN+SOC single point with band energies, 4 runs (26 atoms, 24 k-points, bands at 135 k-points): 3.0 to 3.9 min each on 16 vCPUs (Intel Xeon), summing to 14 min.", "BoltzTraP2, band interpolation and Boltzmann transport, 3 runs (26 atoms, 52 bands): from 46 s (319 irreducible k-points) to 60 s (627 irreducible k-points) on 4 vCPUs (AMD EPYC), summing to 2.7 min.", "BoltzTraP2, band interpolation and search for valleys (26 atoms, 52 bands, 93 irreducible k-points): 2 s on 4 vCPUs (AMD EPYC).", "Together these used 4.5 vCPU-hours."]}}